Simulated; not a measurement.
{"formula": "Cu2MgSiSe4", "space_group": "Pmn2_1", "property": "point defect", "of": {"defect": "Si on Mg's site"}, "method": {"name": "HSE06 supercell at one k-point, with the atoms relaxed from where r²SCAN left them after a search in PBEsol, and corrected for its size, with r²SCAN's changes of energy in a larger supercell of 160 atoms", "program": "VASP 6.6.1, with our DFT code for the band gap and the permittivities, and pydefect 0.10.1 for the correction", "known_error": "This sort of defect wasn't checked systematically, but donors' levels deeper than 0.1 eV were 0.3 eV from measured ones on average, and anion vacancies' 0.5 eV; those tests had no larger supercell and no relaxation in the hybrid."}, "notes": ["Charges from +2 to −2 were calculated, in a supercell of 64 atoms whose images lie 12.3 Å apart. There, at one mean-value k-point, away from Γ, VASP relaxed 24 defect structures with PBEsol, and then, with r²SCAN, the best at each charge that the defect held. A relaxation stops, often at its first step in the second functional, once it is predicted to gain under 4 meV more in the first or 8 meV in the second, and that gain is counted. One that runs out of steps may have up to 50 meV left. The size correction (after Kumagai and Oba) uses a static permittivity of 8.8 to 9.3 by axis.", "Only the nearest neighbours are listed, so longer bonds may be left out.", "The remaining notes are on the crystal's structure and ground state.", "r²SCAN puts Cu's and Ag's filled d levels too high, so such a compound's gap is typically 0.6 to 1.1 eV too narrow, and can close."], "caution": "Some of these results are doubtful; see the notes after them.", "values": {"host_band_gap_eV": 2.18, "stable_charges": [2, 1, 0, -1], "transition_levels": [{"charges": "+2/+1", "above_valence_band_eV": 0.58, "below_conduction_band_eV": 1.6}, {"charges": "+1/0", "above_valence_band_eV": 0.7, "below_conduction_band_eV": 1.48}, {"charges": "0/-1", "above_valence_band_eV": 2.0, "below_conduction_band_eV": 0.18}], "capture_of_a_carrier": {"charge_before": 1, "captures": "electron", "zero_phonon_line_eV": 1.48, "relaxation_energy_eV": 0.44, "mean_phonon_energy_meV": 27, "huang_rhys_factor": 16.1, "classical_barrier_to_nonradiative_capture_eV": 0.61, "emission_peak_if_radiative_eV": 1.04, "emission_width_at_300_K_eV": 0.37}}, "structure": {"cell": {"a": 7.955, "b": 6.782, "c": 6.514}, "sites": [["Cu", "4b", 0.2474, 0.177, 0], ["Mg", "2a", 0, 0.3461, 0.4889], ["Si", "2a", 0, 0.6764, 0.9913], ["Se", "2a", 0, 0.3533, 0.8868], ["Se", "2a", 0, 0.6967, 0.344], ["Se", "4b", 0.2315, 0.8409, 0.8678]], "relaxed_in": "r²SCAN", "starting_structure": "a measured one from the Crystallography Open Database"}, "ground_state": {"method": "r²SCAN", "program": "our DFT code", "energy_above_hull_meV_per_atom": 14, "magnetic_order": "none"}, "notes_on_the_results": {"notes": ["VASP then relaxed the perfect cell and five of the defect's structures in HSE06, on the same lattice. The perfect cell's atoms moved by up to 0.02 Å, which gained 0.08 eV, and the defect's structures were given the same moves beforehand. The valence-band top is the perfect cell's highest level, moved by r²SCAN's step from its k-point to the true top. The gap of 2.18 eV is HSE06's by our DFT code on r²SCAN's structure, plus the 0.08 eV by which relaxing widened it at the cell's k-point.", "With r²SCAN, VASP also relaxed the states that are stable or nearly so in a larger supercell, of 160 atoms whose images lie 15.9 Å apart, and corrected them likewise. That changed their energies by 0.00 eV at +2, +0.03 eV at +1, +0.06 eV at 0, +0.07 eV at −1 and +0.31 eV at −2. HSE06 wasn't run in that cell, and its energies at those charges are given the same changes.", "As the Fermi level rises through the gap, the defect's charge goes from +2 to +1, then 0, then −1. (+2/+1) lies 0.58 eV above the valence-band top and 1.60 eV below the conduction-band bottom. (+1/0) lies 0.70 eV above the valence-band top and 1.48 eV below the conduction-band bottom. (0/−1) lies 2.00 eV above the valence-band top and 0.18 eV below the conduction-band bottom.", "Counting from the valence-band top, the study from r²SCAN's energies, in HSE06's gap of 2.10 eV on r²SCAN's structure, has (+2/+1) at 0.61 eV; (+1/0) at 0.80 eV; (0/−1) at 1.83 eV.", "At a charge of +2, it has 4 Se at 2.31 to 2.37 Å, where Mg had 4 Se at 2.55 to 2.60 Å. At a charge of +1, with one unpaired electron and 63% of the atoms' spin on one Si and two Se, it has 4 Se at 2.39 to 2.52 Å, where Mg had 4 Se at 2.55 to 2.60 Å. At a charge of 0, it has 4 Se at 2.51 to 2.63 Å, where Mg had 4 Se at 2.55 to 2.60 Å, and lies 0.3 Å off the site. At a charge of −1, with one unpaired electron and 45% of the atoms' spin on one Si, it has 1 Cu at 2.31 Å and 2 Se at 2.48 to 2.51 Å, where Mg had 4 Se at 2.55 to 2.60 Å (of which 2 Se are now 3.08 to 3.23 Å away), and lies 0.6 Å off the site, and one Cu atom has moved 1.1 Å towards the defect's site.", "At a charge of −2 it can rearrange, but the best such structure that was found misses being stable by 0.07 eV where it comes nearest: it has 1 Cu at 2.27 Å and 3 Se at 2.37 to 2.49 Å, where Mg had 4 Se at 2.55 to 2.60 Å (of which 1 Se is now 3.39 Å away), and lies 0.6 Å off the site, and one Cu atom has moved 1.2 Å towards the defect's site.", "The defect's own relaxation in HSE06 gained 0.03 eV at +2, 0.02 eV at +1, 0.01 eV at 0, 0.02 eV at −1 and 0.05 eV at −2.", "At a charge of +1 the defect can capture an electron from the conduction-band bottom, which frees 1.48 eV. The atoms then move, by 3.9 amu^½ Å in mass-weighted distance, and give 0.44 eV to phonons, so the emission peaks at 1.04 eV. Of that relaxation, 0.05 eV is the correction for the cell's size, mostly for the ions' polarisation beyond it. The motion and its forces are only those within the cell. By the forces that set off that motion, the phonons' mean energy is 27 meV, and so the Huang–Rhys factor is 16. That makes the band 0.26 eV wide at half its height in the cold, and 0.37 eV at 300 K. The two states' parabolas cross 0.61 eV up, which is the classical barrier to capture without light. Any error in HSE06's gap passes into these energies. Stiff modes rule the phonons' mean energy, so the Huang–Rhys factor is a lower bound. In our one test, HSE06 put the emission of C in GaN 0.6 eV too low.", "The charge +1 is stable by only 0.06 eV, which is within this method's error, so it may not be stable at all."]}, "run_times": {"this_property": ["Our DFT code, r²SCAN single point (16 atoms, 36 k-points): 23 s on 4 vCPUs (AMD EPYC).", "Our DFT code, HSE06 single point with band energies (16 atoms, 54 k-points, bands at 5 k-points): 5.0 min on 16 vCPUs (AMD EPYC).", "Our DFT code, r²SCAN single point with band energies (16 atoms, 54 k-points, bands at 4 k-points): 20 s on 4 vCPUs (AMD EPYC).", "Our DFT code, r²SCAN DFPT Γ-point phonons, permittivity and Born charges with their ground state (16 atoms, 72 k-points, further k-points of its own for the field's response): 10 min on 4 vCPUs (Intel Xeon 6975P-C).", "pydefect, finite-size charge corrections, 29 runs: 2 to 4 s each on 4 vCPUs, summing to 81 s.", "Its runs, timed or not, include those on the perfect crystal, and the semilocal search for the defect's structures."]}}